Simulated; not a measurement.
{"formula": "PdSe2O5", "space_group": "C2/c", "property": "orbital make-up of the electronic states", "method": {"name": "r²SCAN+rVV10, with Löwdin's projections of the states", "program": "our DFT code", "known_error": "In our tests on 61 crystals, our DFT code and VASP agreed within 0.05 eV on a centre and 1 point on a share nine times in ten, but another choice of orbitals often changes a share by 10 to 60% of itself, and typically moves a centre by 0.1 eV, or by 0.3 for an early metal's d and 0.7 for a metal's p."}, "notes": ["Our DFT code projects the states on free atoms' orbitals, made orthogonal by Löwdin's method, and our own script averages over energy, so counts and shares are approximate.", "A shell's centre is the mean energy of the middle 80% of its filled states, over all its element's atoms, and its marks are the means around their 10% and 90% points. Its count includes its share of the bonds, so a formally empty shell has one too.", "What a shell has below the lowest energy that is counted, as in the 2s bands of N, O and F, is left out, so its count can be short.", "Energies are from the valence-band top, and states are counted down to −12 eV. A shell may have gaps between its marks, so its centre is a mean and needn't be a level. Weight in a distant band can pull a mark far out, and the centre too.", "The shares of the highest filled and the lowest empty state are means over any states that are degenerate with them. Those within 0.3 eV can differ, since a flatter band nearby can outweigh that state.", "The rest of the states lies in shells that aren't named, such as most elements' outer s, or in no orbital, as between the atoms. Most metals' empty p shells aren't projected on, so their neighbours' counts and shares take in part of that weight.", "These states are calculated without spin–orbit coupling, which would split Se 4p.", "The remaining notes are on the crystal's structure and ground state.", "In our tests on compounds of Rh, Ir, Pd, Pt or Au with oxygen or a halogen, the gap in r²SCAN+rVV10 was typically 30 to 50% narrower than HSE06's, which may itself be too wide."], "structure": {"cell": {"a": 12.172, "b": 5.598, "c": 7.065, "beta": 107.59}, "sites": [["Pd", "4a", 0, 0, 0], ["Se", "8f", 0.1397, 0.4115, 0.3208], ["O", "4e", 0, 0.5508, 0.25], ["O", "8f", 0.1296, 0.2299, 0.1266], ["O", "8f", 0.1293, 0.2313, 0.5076]], "relaxed_in": "r²SCAN+rVV10", "starting_structure": "a measured one from the Crystallography Open Database"}, "values": {"filled_shells": {"Pd 4d": {"electrons_per_atom": 8.5, "centre_eV": -1.66, "lower_mark_eV": -5.2, "upper_mark_eV": -0.4}, "Se 4p": {"electrons_per_atom": 2.0, "centre_eV": -5.92, "lower_mark_eV": -8.1, "upper_mark_eV": -2.5}, "O 2p": {"electrons_per_atom": 4.7, "centre_eV": -4.21, "lower_mark_eV": -7.6, "upper_mark_eV": -1.8}}, "shares_within_0.3_eV_of_the_valence_band_top_percent": {"Pd 4d": 79, "O 2p": 13, "Se 4p": 1, "the rest": 7}, "shares_within_0.3_eV_of_the_conduction_band_bottom_percent": {"Pd 4d": 52, "O 2p": 23, "Se 4p": 12, "the rest": 13}, "shares_of_the_highest_filled_state_percent": {"Pd 4d": 80, "O 2p": 13, "the rest": 7}, "shares_of_the_lowest_empty_state_percent": {"Pd 4d": 54, "O 2p": 21, "Se 4p": 11, "the rest": 13}}, "ground_state": {"method": "r²SCAN+rVV10", "program": "our DFT code", "energy_above_hull_meV_per_atom": 0, "magnetic_order": "none"}, "run_times": {"this_property": ["Our DFT code, r²SCAN+rVV10 single point with density of states (16 atoms, 100 k-points, 1,089-point k-mesh for the density of states): 20 s on 16 vCPUs (AMD EPYC)."]}}